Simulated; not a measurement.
{"formula": "FeCo4Zn", "space_group": "Cmmm", "property": "relaxed structure and formation energy", "method": {"name": "r²SCAN", "program": "dft", "known_error": "On magnetic metals in our tests, it missed measured formation enthalpies by 0.08 eV per atom and volumes by 2% on average. Its competing phases and elements may have used any of our builds. Put on one zero, their energies agreed within 0.13 meV per atom in nine of ten, but about one magnetic run in fifty ended in another state."}, "notes": ["A learned potential took the relaxation's first steps, and DFT finished it. No distortion of lower symmetry was looked for, except any that an order of spins or orbitals brings, so the crystal may be unstable against one.", "The hull is built from a list of measured and predicted phases of these elements, in the same method. Most of those were relaxed by a learned potential and then loosely by DFT, which in a few left the potential's cell as it was.", "In our tests the cohesive energies of 22 transition metals missed by 0.4 eV per atom on average, and a compound carries its elements' errors in proportion.", "The states at the Fermi level are averaged over about 0.1 eV.", "A label such as Co1 counts that element's sites, in the structure's order.", "Our list of phases has no other structure of this formula, so none was compared.", "r²SCAN puts the magnetic metals Cr, Fe and Co too low in energy beside many of their compounds, so one that has been made can seem unstable, most of all where that element is among its competing phases. In our tests, the formation energies of CoSb, Co₂P, Zr₂Co, HfCo₂, FeGe, FeSi and Cr₃Si lay about 0.1 to 0.2 eV per atom above measured ones, but those of Pt's alloys with Cr or Fe (CrPt₃, FePt, FePt₃ and Fe₃Pt) lay about as far below.", "r²SCAN can give a metal moments that are too large, or that the real one lacks, and can choose the wrong order."], "caution": "Some of these results are doubtful; see the notes after them.", "values": {"formation_energy_eV_per_atom": -0.051, "energy_above_hull_meV_per_atom": 41, "cohesive_energy_eV_per_atom": 4.23, "band_gap_eV": 0.0, "states_at_fermi_level_per_eV_per_atom": 0.7, "unenhanced_sommerfeld_coefficient_mJ_per_K2_per_mol_of_atoms": 1.65, "density_g_per_cm3": 8.68, "volume_Å3_per_atom": 11.39, "magnetic_order": "ferromagnetic", "kind_of_order_is_decided_in_this_method": true, "net_moment_μB_per_formula_unit": 10.05, "dimensions_of_bonding": 3, "is_polar": false, "nearest_neighbours_Å": {"Co–Co": 2.37, "Co–Zn": 2.48, "Fe–Co": 2.48}, "neighbours": {"Fe": "10 Co (4 at 2.48, 4 at 2.50 and 2 at 2.83 Å) and 4 Zn at 2.82 Å", "Co1": "8 Co (2 at 2.39, 2 at 2.41 and 4 at 2.82 Å), 2 Zn at 2.48 Å and 3 Fe (2 at 2.48 and 1 at 2.83 Å)", "Co2": "8 Co (2 at 2.37, 2 at 2.39 and 4 at 2.82 Å), 2 Fe at 2.50 Å and 3 Zn (2 at 2.50 and 1 at 2.80 Å)", "Zn": "10 Co (4 at 2.48, 4 at 2.50 and 2 at 2.80 Å) and 4 Fe at 2.82 Å"}, "shortest_distances_of_other_pairs_Å": {"Fe–Fe": 3.98, "Zn–Zn": 3.98}, "lowest_mixture_of_other_formulas": [{"formula": "Fe3Co4", "space_group": "I4/mmm", "share_of_atoms": 0.389, "formation_energy_eV_per_atom": -0.189, "structure_is_from": "Alexandria"}, {"formula": "Co", "share_of_atoms": 0.333}, {"formula": "Co2Zn3", "space_group": "P4_132", "share_of_atoms": 0.278, "formation_energy_eV_per_atom": -0.069, "structure_is_from": "our own calculations"}], "energy_above_that_mixture_meV_per_atom": 41}, "structure": {"cell": {"a": 3.987, "b": 8.603, "c": 3.984}, "sites": [["Fe", "2a", 0, 0, 0], ["Co", "4i", 0, 0.3286, 0], ["Co", "4j", 0, 0.175, 0.5], ["Zn", "2c", 0.5, 0, 0.5]], "relaxed_in": "r²SCAN", "before_relaxation": {"source": "a calculated one from the Alexandria database", "space_group": "Cmmm", "cell": {"a": 3.652, "b": 10.209, "c": 3.678}, "sites": [["Fe", "2a", 0, 0, 0], ["Co", "4i", 0, 0.3291, 0], ["Co", "4j", 0, 0.1735, 0.5], ["Zn", "2c", 0.5, 0, 0.5]]}}, "notes_on_the_results": {"notes": ["The crystal's relaxation moved far from the starting structure.", "The formation energy is relative to ferromagnetic bcc Fe, ferromagnetic fcc Co (lower in r²SCAN than its usual form) and hcp Zn."]}, "run_times": {"relaxation_and_ground_state": ["The learned potential PET-OMat, first guess at the structure, which DFT may not use (6 atoms): 10 s on 4 vCPUs (Intel Xeon).", "r²SCAN single point, 24 runs: from 8 s (6 atoms, 504 k-points, light settings) to 37 s (6 atoms, 1,400 k-points, spin-polarised) on 4 vCPUs (AMD EPYC), summing to 7.0 min.", "r²SCAN single point, 15 runs (spin-polarised): from 7 s (12 atoms, 240 k-points, light settings) to 54 s (24 atoms, 330 k-points) on 16 vCPUs (AMD EPYC), summing to 3.8 min.", "r²SCAN relaxation, 5 runs (spin-polarised): from 13 s (6 atoms, 640 k-points, 5 steps) to 63 s (24 atoms, 160 k-points, 7 steps) on 16 vCPUs (AMD EPYC), summing to 2.6 min.", "r²SCAN single point with band energies (6 atoms, 1,400 k-points, bands at 499 k-points, spin-polarised): 21 s on 16 vCPUs (AMD EPYC).", "Together these used 2.3 vCPU-hours."]}}